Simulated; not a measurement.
{"formula": "Li6PS5I", "space_group": "Cc", "property": "vacancy", "of": {"defect": "S vacancy", "charge": 0}, "method": {"name": "r²SCAN supercell, relaxed in a fixed cell", "program": "dft", "known_error": "In 25 pure metals the vacancy's energy was 0.3 eV from the measured one on average and up to 1.1 eV off, and five vacancies other than O's in compounds with a gap were 0.2 to 1.1 eV too low; no alloy or metallic compound was checked, and of magnetic compounds only two oxides, whose O vacancies were 0.3 and 0.9 eV too high."}, "notes": ["Only the neutral defect was calculated, though in a crystal with a gap a charged one may cost less.", "An element's sites are numbered in the order in which the structure lists them.", "The values leave out spin–orbit coupling.", "The remaining notes are on the crystal's structure and ground state.", "The gap in r²SCAN is typically 20 to 30% too narrow, by our tests."], "caution": "The crystal's structure or ground state is in some doubt; see the notes after the results.", "values": {"formation_energy_with_its_atom_put_in_its_element_eV": null, "element_as": null, "change_of_net_moment_muB": null}, "structure": {"cell": {"a": 12.497, "b": 7.227, "c": 12.294, "beta": 109.38}, "sites": [["Li", "4a", 0.0223, -0.0108, 0.001], ["Li", "4a", 0, 0.4906, 0.5], ["Li", "4a", 0.194, 0.0618, 0.2673], ["Li", "4a", 0.1922, 0.4533, 0.2646], ["Li", "4a", 0.2048, 0.3162, 0.0106], ["Li", "4a", 0.4194, 0.2504, 0.6729], ["P", "4a", 0.4572, 0.2546, 0.2397], ["S", "4a", 0.0841, 0.2554, 0.1168], ["S", "4a", 0.1314, 0.2433, 0.8025], ["S", "4a", 0.3973, 0.0197, 0.2933], ["S", "4a", 0.3981, 0.4864, 0.2972], ["S", "4a", 0.405, 0.2591, 0.063], ["I", "4a", 0.2015, 0.266, 0.4827]], "relaxed_in": "r²SCAN", "starting_structure": "a calculated one from the Materials Project"}, "ground_state": {"method": "r²SCAN", "program": "dft", "energy_above_hull_meV_per_atom": 0, "magnetic_order": "none"}, "notes_on_the_results": {"notes": ["Its energy isn't settled. Of the 50 atoms over 5.1 Å away, it moves 1 by more than the 0.5 Å that is allowed. The largest such move is Li's 0.94 Å, so the supercell may be too small for it, or the crystal unstable. In a supercell of 78 atoms that repeats every 12.3 Å, the calculation gave 1.83 eV for the vacancy on S3, against orthorhombic S₈ (space group Fddd). A lone vacancy's energy in this crystal may be very different, so nothing here counts as a value. A learned potential (PET-OMat) gave DFT its first guess.", "The remaining notes are on the crystal's structure and ground state.", "The competing phase LiI in space group P6_3mc has its ions in tetrahedra, and isn't the usual form, which is rock salt.", "Learned potentials relaxed some other structures of this formula and put them higher, and DFT didn't calculate them, so one may still be lower."]}, "run_times": {"this_property": ["The learned potential PET-OMat, relaxations of a supercell with a vacancy (77 atoms, 5 defect positions): 2.8 min on 16 vCPUs (AMD EPYC).", "r²SCAN relaxation in a fixed cell, 11 runs (5 k-points): from 20 s (77 atoms, 5 steps) to 44 s (77 atoms, 10 steps) on 16 vCPUs (AMD EPYC), summing to 5.6 min.", "r²SCAN single point, 30 runs: from 12 s (77 atoms, 5 k-points) to 38 s (77 atoms, 18 k-points) on 16 vCPUs, summing to 12 min.", "r²SCAN single point (26 atoms, 15 k-points): 14 s on 4 vCPUs (AMD EPYC).", "Together these used 5.5 vCPU-hours.", "Its runs, timed or not, include those on the perfect crystal, but not any shared ones behind its element's energy."]}}